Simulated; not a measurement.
{"formula": "NdMo6S8", "space_group": "R-3", "property": "optical response and colour of a metal", "method": {"name": "r²SCAN", "program": "our DFT code", "known_error": "In our tests on 21 metals, its reflectance near 633 nm missed the measured one by 4 percentage points in the median, but by 19 to 28 in copper, TiN and AuAl₂, and in an earlier test by 38 in VN."}, "notes": ["The spectrum is that of independent particles, without local fields or spin–orbit coupling. The free electrons' damping isn't calculated, but taken as 0.1 eV. The transitions between bands are smeared by 0.1 eV, and their lifetimes, which would smooth peaks and dips, are left out.", "A reflectance is a flat surface's at normal incidence, and the colour is that of its mirror reflection in daylight. They and ε are means over polarisations. The film is free-standing and has that mean ε, and the sunlight is AM1.5G. The sphere is far smaller than the wavelength, and a value for a range is a mean over photon energy.", "The 4f electrons of Nd are held in the core, so every transition from or to them is missing.", "The lowest plasmon is taken as the first energy at which ε₁ rises through zero with an ε₂ under 2, or under 5 if that zero is sharp. The strongest peak of energy loss can lie far higher. Over 8 eV ε₁ often grazes zero, so the plasmon can be many eV wide, and another zero could have counted. Its energy hasn't been tested against measurement.", "The remaining notes are on the crystal's structure and ground state.", "Nd is calculated as trivalent, with its 4f electrons held in the core, so their moment and levels are left out. Its PAW file is pslibrary's, regenerated with an added f projector that was set by agreement with VASP."], "structure": {"cell": {"a": 9.166, "c": 11.486}, "sites": [["Nd", "3a", 0, 0, 0], ["Mo", "18f", 0.016, 0.1743, 0.4038], ["S", "6c", 0, 0, 0.2429], ["S", "18f", 0.0015, 0.3763, 0.2507]], "relaxed_in": "r²SCAN", "starting_structure": "a calculated one from the Materials Project"}, "values": {"unscreened_plasma_energy_of_free_electrons_eV": 1.43, "least_unscreened_plasma_energy_over_polarisations_eV": 1.02, "polarisation_of_plasmon_and_onset": "along c", "lowest_plasmon_eV": 20.43, "interband_onset_eV": null, "reflectance_percent": {"450 nm": 41, "550 nm": 44, "633 nm": 44, "650 nm": 44}, "permittivity_at_633_nm": {"ε1": 19, "ε2": 12}, "interband_ε2": {"0.5 eV": 6.7, "0.75 eV": 3.0, "1 eV": 2.4, "1.25 eV": 1.6, "1.5 eV": 5.3, "2 eV": 13, "3 eV": 14, "5 eV": 11}, "colour_CIELAB": {"L*": 72, "a*": -1, "b*": 2, "C*": 3}, "sunlight_absorbed_by_an_opaque_piece_percent": 61, "daylight_through_a_10_nm_film_percent": 27, "width_of_hyperbolic_range_eV": 0.0, "absorption_of_a_small_sphere_in_water_um2_per_um3": {"400 to 700 nm": 7.6, "700 to 1350 nm": 1.2}, "mean_interband_ε2_from_800_to_2500_nm": 3.1}, "ground_state": {"method": "r²SCAN", "program": "our DFT code", "energy_above_hull_meV_per_atom": 0, "magnetic_order_without_4f_moments": "none"}, "notes_on_the_results": {"notes": ["The free electrons' plasma energy is 1.43 eV (1.0 across c and 2.0 along c). The plasmon is given for light polarised along c, where the crystal conducts best. That polarisation's ε₁ first rises through zero at 0.52 eV, but with an ε₂ of 5.7 that is too damped to count as a plasmon. The lowest zero that is sharp, or has little loss, is the plasmon at 20.43 eV.", "Up to 8 eV, the mean ε₂ of the transitions between bands has a local peak of 15 at 3.6 eV. For light polarised along c, the ε₂ of the transitions between bands is already over 1 at 0.3 eV, the lowest energy that is looked at, so no onset is given. A clear window, in which it stays under 1 just above the plasmon, is looked for only where the plasmon lies under 5 eV.", "At 633 nm, depending on the polarisation, it reflects 46% across c and 41% along c, a contrast of 4 points by the unrounded values.", "Between 0.5 and 5 eV, a small sphere of it in water absorbs with its most prominent peak at 0.50 eV, where its cross-section for each volume is 5.3 μm² per μm³ and ε is −1.2 + 6.1i for the polarisation that absorbs most. By 5 eV that cross-section has risen further, to 38. The sphere's plasmon needs ε₁ near −3.5 and a small ε₂.", "From 5.21 eV to 5.86 eV, ε₁ is negative for one polarisation and positive for another, and that is the widest of several such stretches. But to count as hyperbolic it has to be larger in size than ε₂ in both, and no such range is 0.05 eV wide. Within that stretch it comes nearest at 5.36 eV, where ε is 1.2 + 11i across c and −1.3 + 11i along c.", "The remaining notes are on the crystal's structure and ground state.", "The ground state's Fermi level lies about 0.2 eV below a gap of about 1.0 eV, with 1 hole between them for every 15 atoms."]}, "run_times": {"this_property": ["Our DFT code, r²SCAN single point with independent-particle optics (15 atoms, 250 k-points, 116 empty bands): 58 min on 16 vCPUs (AMD EPYC)."]}}